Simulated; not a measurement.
{"formula": "TaSe2", "space_group": "P6_3/mmc", "property": "refractive index and optical absorption", "method": {"name": "r²SCAN+rVV10 by independent particles, moved to HSE06's gap, without excitons, local fields, phonons or spin–orbit coupling", "program": "dft", "known_error": "In our test on PbTe, whose gap spin–orbit coupling nearly closes, this method falsely made it a solar cell of 28% efficiency."}, "notes": ["In a magnet one shift for all transitions is crude, and those within an ion's own shell, which colour many such crystals, are missing. Its magnetic order, with its orbitals, has less symmetry than the given structure, and so adds to any difference between polarisations. Domains, or warmth, would average that part out. Local fields would lower the index and the absorption most for light polarised perpendicular to its layers. In our tests on four layered semiconductors, that index less the one within the layers was 0.2 to 0.6 too high, so a large birefringence may be half the real one, and a small one many times too small or of the wrong sign.", "Spin–orbit coupling, which is left out, may change the gap and this spectrum.", "The onsets share the error of HSE06's gap. In our one test on a magnet of a 4d or 5d metal HSE06's gap was about 2 eV wider than the measured one, and in 44 magnetic insulators of 3d metals it missed by 0.7 eV on average.", "The remaining notes are on the crystal's structure and ground state.", "The ground state's band edges weren't searched for again with spin–orbit coupling, so its gap with that may be too wide. The ground state's two gaps alone don't show whether spin–orbit coupling has inverted the bands.", "The magnetic orders were compared without spin–orbit coupling, which is strong on Ta, and can change which is lowest.", "r²SCAN+rVV10 can choose the wrong magnetic order, or give one to a crystal that really has none."], "caution": "Some of these results are doubtful; see the notes after them.", "values": {"refractive_index_at_long_wavelengths": 4.96, "electronic_permittivity": 24.6, "refractive_index_at_589_nm": 2.82, "refractive_index_at_589_nm_by_polarisation": {"across c": 2.94, "along c": 2.57}, "birefringence_at_long_wavelengths": 1.928, "birefringence_at_589_nm": 0.538, "abbe_number": null, "onset_of_direct_absorption_at_1_per_μm_eV": 0.52, "onset_above_band_gap_eV": 0.01, "onset_of_direct_absorption_at_10_per_μm_eV": 0.65, "direct_absorption_at_589_nm_per_μm": 11, "efficiency_of_an_ideal_solar_cell_0.5_μm_thick_by_direct_absorption_percent": 14.9}, "structure": {"cell": {"a": 3.453, "c": 12.928}, "sites": [["Ta", "2b", 0, 0, 0.25], ["Se", "4f", "1/3", "2/3", 0.1211]], "relaxed_in": "r²SCAN+rVV10", "starting_structure": "a measured one from the Crystallography Open Database"}, "ground_state": {"method": "r²SCAN+rVV10", "program": "dft", "energy_above_hull_meV_per_atom": 0, "magnetic_order": "antiferromagnetic"}, "notes_on_the_results": {"notes": ["Spin–orbit coupling takes much of r²SCAN+rVV10's gap, so this spectrum, which lacks it, may be far from the real one.", "Every transition is moved up by 0.25 eV, which makes the least direct gap 0.52 eV, as in HSE06. That is also its band gap, to within 0.02 eV.", "The transition across r²SCAN+rVV10's least direct gap is weak: its Kane energy 2|p|²/m is 0.32 eV, as a mean over polarisations (0.48 across c and 0.01 along c). The first transition at that point whose mean Kane energy is 1 eV or more lies 2.78 eV higher.", "The polarisations' onsets lie close together: their spread, from where one reaches 1 per μm to where all do, is 0.07 eV.", "Up to 8 eV, the mean ε₂, smoothed, has peaks of 35 at 0.8 eV, 3.2 at 1.9 eV, 8.9 at 3.3 eV and 14 at 4.9 eV.", "Light of 589 nm lies above the direct gap, so the index there is the real part of a complex one, which we haven't tested and which can change fast with the wavelength. The mean index rises by 0.3354 from 656 to 486 nm, for an Abbe number of 5.4, which doesn't count, since the crystal absorbs at or near those wavelengths.", "Sunlight (AM1.5G) offers 66.7 mA/cm² above the band gap of 0.50 eV, of which a film 500 nm thick on a mirror, with no reflection at its front, absorbs 66.3. With only the radiative loss of a perfect absorber with that gap, a film's efficiency would be 14.9%.", "The order of its spins splits polarisations that the given structure makes alike, so the spread of the onsets is unsure, and the birefringence may owe something to that order.", "HSE06 can hold up moments and open a false gap in a compound of a 4d or 5d metal that is really a metal, as many ruthenates and molybdates are.", "The remaining notes are on the crystal's structure and ground state.", "Calculated moments can open a gap as narrow as this crystal's in one that is really a metal, as r²SCAN's do in TaSe₂, though a real gap may also be wider."]}, "run_times": {"this_property": ["HSE06 single point with band energies, 2 runs (24 atoms, 12 k-points, spin-polarised): 21 min (bands at 6 k-points) and 21 min (bands at 4 k-points) on 32 vCPUs (AMD EPYC).", "PBEsol+U single point (24 atoms, 6 k-points, spin-polarised): 26 s on 4 vCPUs (Intel Xeon).", "HSE06 single point (24 atoms, 12 k-points, spin-polarised): 8.8 min on 16 vCPUs (AMD EPYC).", "r²SCAN+rVV10 single point with independent-particle optics, 2 runs (24 atoms, 256 k-points, spin-polarised): 4.5 min (1 k-point for the optics, 70 empty bands) and 1.9 h (140 empty bands) on 16 vCPUs.", "Together these used 57 vCPU-hours."]}}